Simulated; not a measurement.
{"formula": "Tl3SbSe3", "space_group": "P2_13", "property": "Bader charges", "method": {"name": "r²SCAN+rVV10, with Bader's analysis of the density", "program": "our DFT code", "known_error": "In our tests on over 100 crystals, our DFT code's and VASP's mean charges of an element differed by 0.01 e in the median, and by about 0.3 e at most, in perchlorates, where our DFT code's match a calculation with all the electrons."}, "notes": ["A Bader charge is not an oxidation state: in a salt it's usually smaller, and in an alloy it also counts how the atoms share the space.", "Our own script averages the atoms' charges, and gives any maximum of the density on a bond between two like atoms of a non-metal or metalloid to those atoms.", "The values leave out spin–orbit coupling.", "The remaining notes are on the crystal's structure and ground state.", "The gap in r²SCAN+rVV10 is typically 20 to 30% too narrow, by our tests.", "With spin–orbit coupling a gap in r²SCAN+rVV10 is usually too narrow, so it needn't be nearer the real one than the gap without."], "caution": "The crystal's structure or ground state is in some doubt; see the notes after the results.", "values": {"mean_charges_e": {"Tl": 0.51, "Sb": 0.87, "Se": -0.8}, "mean_basin_volumes_Å3": {"Tl": 29.8, "Sb": 26.6, "Se": 31.7}}, "structure": {"cell": {"a": 9.45}, "sites": [["Tl", "4a", 0.0505, 0.0505, 0.0505], ["Tl", "4a", 0.5905, 0.5905, 0.5905], ["Tl", "4a", 0.8052, 0.8052, 0.8052], ["Sb", "4a", 0.3021, 0.3021, 0.3021], ["Se", "12b", 0.0529, 0.2368, 0.3962]], "relaxed_in": "r²SCAN+rVV10", "starting_structure": "a calculated one from the Materials Project"}, "ground_state": {"method": "r²SCAN+rVV10", "program": "our DFT code", "energy_above_hull_meV_per_atom": 0, "magnetic_order": "none"}, "notes_on_the_results": {"notes": ["The remaining notes are on the crystal's structure and ground state.", "Learned potentials relaxed some other structures of this formula and put them higher, and DFT didn't calculate them, so one may still be lower.", "The ground state's band edges weren't searched for again with spin–orbit coupling, so its gap with that may be too wide."]}, "run_times": {"this_property": ["Our DFT code, r²SCAN+rVV10 single point with Bader charges (28 atoms, 54 k-points): 32 s on 16 vCPUs (AMD EPYC)."]}}